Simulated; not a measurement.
{"formula": "KMnF3", "space_group": "Pm-3m", "property": "formation and cohesive energy", "units": {"formation energy": "eV per atom", "cohesive energy": "eV per atom"}, "notes": ["The measured volume is a single paper's, mostly at room temperature, and other papers' can differ from it by 1 or 2%.", "These energies are for 0 K, without zero-point motion, and without spin–orbit coupling unless their method names it.", "The starting structure is a measured one from the Crystallography Open Database, with 5 atoms in the primitive cell.", "The ground states with a U are in r²SCAN+U (U = 1.7 eV on Mn) and PBE+U (U = 3.9 eV on Mn).", "Each ground state has the lowest of a few collinear magnetic orders, which needn't be the real crystal's.", "A method without structure_from relaxed the crystal itself. Its time sums all of its runs on this crystal, with any search of magnetic orders. A method with structure_from starts from that ground state, whose runs its time leaves out, and so does one with relaxed_again_from, which then relaxes the crystal by its own method. Runs on elements and free atoms, which many crystals share, are mostly left out too. Machines differ, so like runs' times can differ severalfold. K-points are counted before symmetry."], "calculated": {"the local density approximation": [{"method": "LDA", "program": "our DFT code", "notes": ["Its PAW files were made for PBE, and in tests two programs' LDA formation energies typically differed by 0.01 eV per atom, and by 0.02 in oxides."], "values": {"formation energy": -2.605}, "volume_above_measured_percent": -7.7, "magnetic_order": "antiferromagnetic", "vCPU_hours": 0.067, "longest_run": "Our DFT code, LDA single point with band energies (10 atoms, 7×7×7 k-mesh, bands at 33 k-points, spin-polarised): 7 s on 4 vCPUs (AMD EPYC)"}], "GGAs": [{"method": "BLYP", "program": "our DFT code", "values": {"formation energy": -2.704}, "volume_above_measured_percent": 7.1, "magnetic_order": "antiferromagnetic", "vCPU_hours": 0.059, "longest_run": "Our DFT code, BLYP single point with band energies (10 atoms, 6×6×6 k-mesh, bands at 32 k-points, spin-polarised): 8 s on 4 vCPUs (AMD EPYC)"}, {"method": "PBE", "program": "our DFT code", "values": {"formation energy": -2.561}, "volume_above_measured_percent": 4.6, "magnetic_order": "antiferromagnetic", "vCPU_hours": 0.053, "longest_run": "Our DFT code, PBE single point with band energies (10 atoms, 6×6×6 k-mesh, bands at 32 k-points, spin-polarised): 7 s on 4 vCPUs (AMD EPYC)"}, {"method": "PBEsol", "program": "our DFT code", "values": {"formation energy": -2.502}, "volume_above_measured_percent": -1.8, "magnetic_order": "antiferromagnetic", "vCPU_hours": 0.059, "longest_run": "Our DFT code, PBEsol single point with band energies (10 atoms, 7×7×7 k-mesh, bands at 33 k-points, spin-polarised): 7 s on 4 vCPUs (AMD EPYC)"}, {"method": "revPBE", "program": "our DFT code", "values": {"formation energy": -2.508}, "volume_above_measured_percent": 9.6, "magnetic_order": "antiferromagnetic", "vCPU_hours": 0.052, "longest_run": "Our DFT code, revPBE single point with band energies (10 atoms, 6×6×6 k-mesh, bands at 32 k-points, spin-polarised): 7 s on 4 vCPUs (AMD EPYC)"}, {"method": "RPBE", "program": "our DFT code", "values": {"formation energy": -2.535}, "volume_above_measured_percent": 10.9, "magnetic_order": "antiferromagnetic", "vCPU_hours": 0.059, "longest_run": "Our DFT code, RPBE single point with band energies (10 atoms, 6×6×6 k-mesh, bands at 32 k-points, spin-polarised): 7 s on 4 vCPUs (AMD EPYC)"}], "GGAs with dispersion forces": [{"method": "BEEF-vdW", "program": "VASP 6.6.1", "values": {"formation energy": -2.802}, "volume_above_measured_percent": 8.2, "magnetic_order": "antiferromagnetic"}, {"method": "optB86b-vdW", "program": "VASP 6.6.1", "values": {"formation energy": -2.702}, "volume_above_measured_percent": 0.9, "magnetic_order": "antiferromagnetic"}, {"method": "optB88-vdW", "program": "VASP 6.6.1", "values": {"formation energy": -2.786}, "volume_above_measured_percent": 0.4, "magnetic_order": "antiferromagnetic"}, {"method": "PBE+D3", "program": "our DFT code", "values": {"formation energy": -2.596}, "volume_above_measured_percent": 2.6, "magnetic_order": "antiferromagnetic", "vCPU_hours": 0.056, "longest_run": "Our DFT code, PBE+D3 single point with band energies (10 atoms, 7×7×7 k-mesh, bands at 33 k-points, spin-polarised): 7 s on 4 vCPUs (AMD EPYC)"}, {"method": "rev-vdW-DF2", "program": "VASP 6.6.1", "values": {"formation energy": -2.676}, "volume_above_measured_percent": 0.3, "magnetic_order": "antiferromagnetic"}, {"method": "revPBE+D3", "program": "our DFT code", "values": {"formation energy": -2.56}, "volume_above_measured_percent": 5.5, "magnetic_order": "antiferromagnetic", "vCPU_hours": 0.057, "longest_run": "Our DFT code, revPBE+D3 single point with band energies (10 atoms, 6×6×6 k-mesh, bands at 32 k-points, spin-polarised): 8 s on 4 vCPUs (AMD EPYC)"}, {"method": "rVV10", "program": "VASP 6.6.1", "values": {"formation energy": -2.699}, "volume_above_measured_percent": 1.1, "magnetic_order": "antiferromagnetic"}, {"method": "vdW-DF-cx", "program": "VASP 6.6.1", "values": {"formation energy": -2.625}, "volume_above_measured_percent": 0.1, "magnetic_order": "antiferromagnetic", "notes_on_the_results": {"notes": ["Its formation energy is from bcc K (space group Im-3m), antiferromagnetic fcc Mn (space group Fm-3m, not its usual form) and F₂ molecules."]}}, {"method": "vdW-DF2", "program": "VASP 6.6.1", "values": {"formation energy": -2.902}, "volume_above_measured_percent": 6.2, "magnetic_order": "antiferromagnetic"}, {"method": "vdW-DF3-opt2", "program": "VASP 6.6.1", "values": {"formation energy": -2.693}, "volume_above_measured_percent": -0.6, "magnetic_order": "antiferromagnetic", "notes_on_the_results": {"notes": ["Its formation energy is from bcc K (space group Im-3m), antiferromagnetic fcc Mn (space group Fm-3m, not its usual form) and F₂ molecules."]}}], "meta-GGAs": [{"method": "LAK", "program": "VASP 6.6.1", "values": {"formation energy": -3.165}, "volume_above_measured_percent": 0.2, "magnetic_order": "antiferromagnetic", "notes_on_the_results": {"notes": ["These runs have the setting PREC = Accurate, and the elements' have PREC = Normal."]}}, {"method": "MS2", "program": "VASP 6.6.1", "values": {"formation energy": -2.632}, "volume_above_measured_percent": 0.2, "magnetic_order": "antiferromagnetic", "notes_on_the_results": {"notes": ["Its formation energy is from bcc K (space group Im-3m), antiferromagnetic distorted δ-Mn (space group I4/mmm, not its usual form) and F₂ molecules."]}}, {"method": "revTPSS", "program": "VASP 6.6.1", "notes": ["In our tests this functional took one or more elements, which it isn't run on, to energies that seem too low by over 0.1 eV per atom. A compound could do the same."], "values": {"formation energy": -2.536}, "volume_above_measured_percent": 1.1, "magnetic_order": "antiferromagnetic"}, {"method": "r²SCAN", "program": "our DFT code", "values": {"formation energy": -2.999, "cohesive energy": 4.34}, "volume_above_measured_percent": -0.2, "magnetic_order": "antiferromagnetic", "vCPU_hours": 0.13, "longest_run": "Our DFT code, r²SCAN single point (10 atoms, 64 k-points, spin-polarised, light settings): 20 s on 4 vCPUs (Intel Xeon)", "notes_on_the_results": {"notes": ["Its formation energy is from bcc K (space group Im-3m), antiferromagnetic δ-Mn (space group Im-3m, lower in r²SCAN than its usual form) and F₂ molecules."]}}, {"method": "r²SCAN", "program": "VASP 6.6.1", "values": {"formation energy": -3.013, "cohesive energy": 4.33}, "volume_above_measured_percent": -0.3, "magnetic_order": "antiferromagnetic", "notes_on_the_results": {"notes": ["These runs have the setting PREC = Accurate, and the elements' have PREC = Normal.", "Its formation energy is from bcc K (space group Im-3m), antiferromagnetic δ-Mn (space group Im-3m, lower in r²SCAN than its usual form) and F₂ molecules."]}}, {"method": "r²SCAN+D3", "program": "our DFT code", "values": {"formation energy": -3.023}, "volume_above_measured_percent": -1.1, "magnetic_order": "antiferromagnetic", "vCPU_hours": 0.068, "longest_run": "Our DFT code, r²SCAN+D3 single point with band energies (10 atoms, 7×7×7 k-mesh, bands at 33 k-points, spin-polarised): 9 s on 4 vCPUs (AMD EPYC)"}, {"method": "r²SCAN+D4", "program": "our DFT code", "values": {"formation energy": -3.013}, "volume_above_measured_percent": -0.7, "magnetic_order": "antiferromagnetic", "vCPU_hours": 0.13, "longest_run": "Our DFT code, r²SCAN+D4 single point (10 atoms, 4×4×4 k-mesh, spin-polarised, light settings): 20 s on 4 vCPUs (Intel Xeon)"}, {"method": "r²SCAN+rVV10", "program": "our DFT code", "values": {"formation energy": -3.028, "cohesive energy": 4.44}, "volume_above_measured_percent": -1.6, "magnetic_order": "antiferromagnetic", "vCPU_hours": 0.084, "longest_run": "Our DFT code, r²SCAN+rVV10 single point with band energies (10 atoms, 7×7×7 k-mesh, bands at 12 k-points, spin-polarised): 7 s on 4 vCPUs (AMD EPYC)", "notes_on_the_results": {"notes": ["Its formation energy is from bcc K (space group Im-3m), antiferromagnetic δ-Mn (space group Im-3m, lower in r²SCAN+rVV10 than its usual form) and F₂ molecules."]}}, {"method": "SCAN", "program": "VASP 6.6.1", "values": {"formation energy": -2.984}, "volume_above_measured_percent": -1.4, "magnetic_order": "antiferromagnetic", "notes_on_the_results": {"notes": ["These runs have the setting PREC = Accurate, and the elements' have PREC = Normal."]}}], "functionals with a Hubbard U": [{"method": "PBE+U", "program": "our DFT code", "is_fitted_to_such_measurements": true, "notes": ["The reference energies of O₂, F₂, Cl₂ and each metal with a U, and most values of U, were fitted to measured formation enthalpies, which may have included this crystal's."], "values": {"formation energy": -3.056}, "volume_above_measured_percent": 6.5, "magnetic_order": "antiferromagnetic", "vCPU_hours": 0.059, "longest_run": "Our DFT code, PBE+U single point with band energies (10 atoms, 6×6×6 k-mesh, bands at 32 k-points, spin-polarised): 7 s on 4 vCPUs (AMD EPYC)"}, {"method": "r²SCAN+U", "program": "our DFT code", "is_fitted_to_such_measurements": true, "notes": ["The reference energies of O₂, F₂, Cl₂ and each metal with a U, and most values of U, were fitted to measured formation enthalpies, which may have included this crystal's."], "values": {"formation energy": -3.035}, "volume_above_measured_percent": 0.6, "magnetic_order": "antiferromagnetic", "vCPU_hours": 0.067, "longest_run": "Our DFT code, r²SCAN+U single point with band energies (10 atoms, 7×7×7 k-mesh, bands at 33 k-points, spin-polarised): 9 s on 4 vCPUs (AMD EPYC)"}], "hybrid functionals": [{"method": "B3LYP", "program": "our DFT code", "values": {"formation energy": -3.072}, "volume_above_measured_percent": 3.2, "magnetic_order": "antiferromagnetic", "vCPU_hours": 0.58, "longest_run": "Our DFT code, B3LYP single point (10 atoms, 3×3×3 k-mesh, spin-polarised): 23 s on 16 vCPUs (Intel Xeon)"}, {"method": "HSE06", "program": "our DFT code", "values": {"formation energy": -2.944}, "volume_above_measured_percent": 1.4, "magnetic_order": "antiferromagnetic", "vCPU_hours": 0.79, "longest_run": "Our DFT code, HSE06 relaxation (5 atoms, 54 k-points, spin-polarised, 4 steps): 50 s on 16 vCPUs (Intel Xeon)"}, {"method": "HSEsol", "program": "our DFT code", "values": {"formation energy": -2.957}, "volume_above_measured_percent": -2.5, "magnetic_order": "antiferromagnetic", "vCPU_hours": 1.6, "longest_run": "Our DFT code, HSEsol relaxation (10 atoms, 3×3×3 k-mesh, spin-polarised, 4 steps): 3.5 min on 16 vCPUs (Intel Xeon)"}, {"method": "PBE0", "program": "our DFT code", "values": {"formation energy": -2.958}, "volume_above_measured_percent": 1.4, "magnetic_order": "antiferromagnetic", "vCPU_hours": 0.82, "longest_run": "Our DFT code, PBE0 single point (10 atoms, 3×3×3 k-mesh, spin-polarised): 67 s on 16 vCPUs (Intel Xeon)"}, {"method": "r²SCAN0", "program": "our DFT code", "values": {"formation energy": -3.185}, "volume_above_measured_percent": -1.7, "magnetic_order": "antiferromagnetic", "vCPU_hours": 0.62, "longest_run": "Our DFT code, r²SCAN0 single point (10 atoms, 3×3×3 k-mesh, spin-polarised): 31 s on 16 vCPUs (AMD EPYC)"}, {"method": "r²SCANh", "program": "our DFT code", "values": {"formation energy": -3.088}, "volume_above_measured_percent": -1.2, "magnetic_order": "antiferromagnetic", "vCPU_hours": 0.61, "longest_run": "Our DFT code, r²SCANh relaxation (10 atoms, 3×3×3 k-mesh, spin-polarised, 4 steps): 35 s on 16 vCPUs (Intel Xeon)"}]}, "without_a_value": [{"methods": ["AM05 in VASP"], "why": "It ran, and gave no value of this that we count. Its report says: Elemental F couldn't be calculated in AM05, so there is no formation energy."}, {"methods": ["OFR2 in VASP"], "why": "Our set-up doesn't run it."}], "notes_on_the_results": {"notes_on_several_methods": [{"methods": ["BLYP", "PBE", "PBEsol", "revPBE", "RPBE", "BEEF-vdW"], "note": "Its formation energy is from bcc K (space group Im-3m), α-Mn (space group I-43m, taken as ferrimagnetic, unlike the real metal) and F₂ molecules."}, {"methods": ["optB86b-vdW", "optB88-vdW", "PBE+D3", "rev-vdW-DF2", "revPBE+D3", "rVV10", "vdW-DF2", "revTPSS"], "note": "Its formation energy is from bcc K (space group Im-3m), antiferromagnetic γ-Mn (space group I4/mmm, not its usual form) and F₂ molecules."}, {"methods": ["LAK", "r²SCAN+D3", "r²SCAN+D4", "SCAN", "B3LYP", "HSE06", "HSEsol", "PBE0", "r²SCAN0", "r²SCANh"], "note": "Its formation energy is from bcc K (space group Im-3m), antiferromagnetic δ-Mn (space group Im-3m, not its usual form) and F₂ molecules."}]}}